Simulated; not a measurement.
{"formula": "Fe2CoGe", "space_group": "F-43m", "property": "pair of antisites", "of": {"defect": "Co and Fe on each other's sites", "charge": 0}, "method": {"name": "r²SCAN supercell, relaxed in a fixed cell", "program": "dft", "known_error": "It wasn't checked against measurement; in seven tests a larger cell changed it by up to 0.34 eV, and may change it by more where the two atoms aren't neighbours or leave their sites."}, "notes": ["Those differ slightly, which adds to the error of any difference between the runs, and can by itself fail a check.", "Two nearby atoms of unlike elements, from among Co, Fe and Ge, were exchanged in a ferromagnetic supercell of 64 atoms that repeats every 9.9 Å, and all atoms were relaxed in the fixed cell.", "An element's sites are numbered in the order in which the structure lists them.", "The remaining notes are on the crystal's structure and ground state.", "r²SCAN puts the magnetic metals Cr, Fe and Co too low in energy beside many of their compounds, so one that has been made can seem unstable, most of all where that element is among its competing phases.", "r²SCAN can give a metal moments that are too large, or that the real one lacks, and can choose the wrong order."], "structure": {"cell": {"a": 5.692}, "sites": [["Fe", "4a", 0, 0, 0], ["Fe", "4c", 0.25, 0.25, 0.25], ["Co", "4b", 0.5, 0.5, 0.5], ["Ge", "4d", 0.75, 0.75, 0.75]], "relaxed_in": "r²SCAN", "starting_structure": "a calculated one from the Materials Cloud three-dimensional crystals database, as copied in the data set Massive Atomic Diversity"}, "values": {"energy_to_exchange_two_nearby_atoms_eV": -0.26}, "ground_state": {"method": "r²SCAN", "program": "dft", "energy_above_hull_meV_per_atom": 47, "magnetic_order": "ferromagnetic"}, "notes_on_the_results": {"notes": ["The cheapest pair is Co–Fe1 (2.85 Å), whose exchange takes −0.26 eV. Since that is below zero, the crystal is lower with some atoms exchanged than in this order.", "The mean distance to the atoms that were nearest to each site goes from 2.46 to 2.49 Å with Fe on Co's site (4 Fe and 4 Ge) and from 2.46 to 2.47 Å with Co on Fe1's site (4 Fe and 4 Ge).", "The exchanged atoms' moments: Fe +2.6 μB, against +2.0 on its own site; Co +1.3 μB, against +1.3 on its own site. Each is counted in a sphere whose size follows the atom's shortest bond, so part of a change can come from that. It changes the crystal's net moment by +0.62 μB.", "A learned potential (PET-OMat) gave DFT its first guesses, and found no other low minimum by pushing the atoms around this pair, leaving aside any in which it goes back. Also relaxed: Co–Fe2 (2.46 Å), 0.72 eV higher; Fe2–Ge (2.85 Å), 1.36 eV higher. That comparison is only on the relaxation's coarser k-points. Further pairs were relaxed only with that potential, which puts Fe1–Ge (2.46 Å) and Co–Ge (2.46 Å) higher, though it can misrank them."]}, "run_times": {"this_property": ["The learned potential PET-OMat, relaxations of a supercell with an antisite pair (64 atoms, 5 defect positions): 21 s on 16 vCPUs (Intel Xeon).", "r²SCAN relaxation in a fixed cell, 4 runs (64 atoms, 3×3×3 k-mesh, spin-polarised): from 2.6 min to 4.7 min (both of those: 5 steps) on 16 vCPUs (AMD EPYC), summing to 14 min.", "r²SCAN single point, 4 runs (64 atoms, 3×3×3 k-mesh, spin-polarised): 78 s to 3.1 min each on 16 vCPUs (AMD EPYC), summing to 8.9 min.", "r²SCAN single point, 2 runs (4 atoms, spin-polarised): 7 s (432 k-points) and 16 s (3,456 k-points) on 4 vCPUs (AMD EPYC).", "r²SCAN single point (64 atoms, 6×6×6 k-mesh, spin-polarised): 5.9 min on 32 vCPUs (AMD EPYC).", "r²SCAN single point, with its SCF unconverged (64 atoms, 3×3×3 k-mesh, spin-polarised): 31 min on 16 vCPUs (AMD EPYC).", "r²SCAN single point (64 atoms, 3×3×3 k-mesh, spin-polarised): 16 min on 32 vCPUs (AMD EPYC).", "Together these used 26 vCPU-hours.", "Its runs, timed or not, include those on the perfect crystal."]}}